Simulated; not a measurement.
{"series": "Scattering at one chosen face of each conductor, with one of its outermost Co atoms missing from the cell", "what_changes": "the conductor, and with it the face", "about": "These values are gathered from the members' own records, and the series may have further members that aren't given here. A pair of members is compared in the methods that have both. The methods disagree on it if two put it in opposite orders, each by more than any stated margin, and it's otherwise too close to tell if one is within that margin. Signs are counted likewise. A percentage is null where the mean size is within the margin. Agreement between methods doesn't show that they're right.", "quantities": [{"quantity": "the defect's cross-section, in Å²", "methods_and_checks": ["Plane-wave PAW DFT in the DFT code gave the probabilities with which the face reflects each Bloch state at the Fermi level of a half-infinite crystal into each other one. Boltzmann's equation then gave what that costs a current along the face, with the crystal's own band velocities and one mean free path for all states. Nothing is fitted. Structures were relaxed in r²SCAN (with rVV10 under a sheet), in cells about 1 nm wide, but for steps and ordered layers. A learned potential first relaxed any defects and roughness, and annealed or melted any cover that was laid at random, which may have ordered. All methods share those structures. Faces and their endings were chosen by their geometry, and not by their energies. drift_lost is 0 for a face that keeps every electron's velocity along it, and 1 for a diffuse one, and it passes 1 where electrons are turned back. One minus it is the specularity that gives a thick film the same resistivity under Fuchs' boundary condition on this crystal's own Fermi surface. That isn't the one that the free-electron formula would fit, nor the share that keeps its wavevector. The added resistivity times the thickness is for one such face on a film that is much thicker than the mean free path, and doesn't depend on that path. Both are means over the current's directions in the face, unless one is named. A point defect's cross-section is the rise in drift_lost over the flat bare face's, times the area for each defect. The atoms are frozen. Left out are roughness on scales beyond the cell, any conduction by surface states or by a covering layer itself, collisions while an electron lingers at the face, and a thin film's own quantised bands. This method missed its lab check. The main method differed from 14 measured rises in resistivity of thin single-crystal films, of 6 elemental metals, by a factor of 1.8 on average (all too low), with a guessed roughness or cover and the other face diffuse. In the one magnet it was over fourfold too low. It differed from 12 measured effects of covering or roughening a face by a factor of 2.0 on average, and on differences between one metal's covers did hardly better than predicting none. Nearly all of those measurements are from one laboratory. No compound has a firm check. Earlier calculations of scattering at faces missed too. For adsorbates in eight small cells, a cutoff of 570 eV, a thicker slab and a denser self-consistent mesh each moved drift_lost by at most 1.5%, four times the summed k-points by at most 3% (but one bare face's by 7%), and a deeper and finer relaxation by at most 6%. Cells 1.5 times as wide moved it by at most 3% for four rough faces and by +13% for an oxidised one, and raised four lone adsorbates' cross-sections by 0 to 23%. A smearing of 0.2 eV can itself change a face's reflections. Quantum wave packets, in tight-binding models fitted to DFT, were run on wide unrelaxed films 4 to 10 nm thick, with a lifetime of 15 fs. Their rise over the bulk's resistivity was the following multiple of this model's for the same finite film: 1.07 to 1.4 for rough Cu(111) and Cu(100), 1.4 to 1.6 for rough Rh(111), 1.6 to 2.4 for rough Mo(100), 0.8 to 0.9 for flat Cu(111), 1.2 to 1.3 for flat Rh(111), and 1.6 to 1.9 for flat Mo(100). On flat Cu(100) they gave a rise of 2 to 4%, where this model gives under 0.5%."], "members": [{"member": "CoAl(110)"}, {"member": "CoSi2(111), ending in Si that lies 0.77 Å above the next layer, of Co", "note": "It has one in each 147 Å².", "r²SCAN": 48.5, "PBEsol": 45.4, "LAK": 51.2}]}, {"quantity": "the rise in resistivity times thickness for one defect on each nm², in µΩ cm nm", "methods_and_checks": ["Plane-wave PAW DFT in the DFT code gave the probabilities with which the face reflects each Bloch state at the Fermi level of a half-infinite crystal into each other one. Boltzmann's equation then gave what that costs a current along the face, with the crystal's own band velocities and one mean free path for all states. Nothing is fitted. Structures were relaxed in r²SCAN (with rVV10 under a sheet), in cells about 1 nm wide, but for steps and ordered layers. A learned potential first relaxed any defects and roughness, and annealed or melted any cover that was laid at random, which may have ordered. All methods share those structures. Faces and their endings were chosen by their geometry, and not by their energies. drift_lost is 0 for a face that keeps every electron's velocity along it, and 1 for a diffuse one, and it passes 1 where electrons are turned back. One minus it is the specularity that gives a thick film the same resistivity under Fuchs' boundary condition on this crystal's own Fermi surface. That isn't the one that the free-electron formula would fit, nor the share that keeps its wavevector. The added resistivity times the thickness is for one such face on a film that is much thicker than the mean free path, and doesn't depend on that path. Both are means over the current's directions in the face, unless one is named. A point defect's cross-section is the rise in drift_lost over the flat bare face's, times the area for each defect. The atoms are frozen. Left out are roughness on scales beyond the cell, any conduction by surface states or by a covering layer itself, collisions while an electron lingers at the face, and a thin film's own quantised bands. This method missed its lab check. The main method differed from 14 measured rises in resistivity of thin single-crystal films, of 6 elemental metals, by a factor of 1.8 on average (all too low), with a guessed roughness or cover and the other face diffuse. In the one magnet it was over fourfold too low. It differed from 12 measured effects of covering or roughening a face by a factor of 2.0 on average, and on differences between one metal's covers did hardly better than predicting none. Nearly all of those measurements are from one laboratory. No compound has a firm check. Earlier calculations of scattering at faces missed too. For adsorbates in eight small cells, a cutoff of 570 eV, a thicker slab and a denser self-consistent mesh each moved drift_lost by at most 1.5%, four times the summed k-points by at most 3% (but one bare face's by 7%), and a deeper and finer relaxation by at most 6%. Cells 1.5 times as wide moved it by at most 3% for four rough faces and by +13% for an oxidised one, and raised four lone adsorbates' cross-sections by 0 to 23%. A smearing of 0.2 eV can itself change a face's reflections. Quantum wave packets, in tight-binding models fitted to DFT, were run on wide unrelaxed films 4 to 10 nm thick, with a lifetime of 15 fs. Their rise over the bulk's resistivity was the following multiple of this model's for the same finite film: 1.07 to 1.4 for rough Cu(111) and Cu(100), 1.4 to 1.6 for rough Rh(111), 1.6 to 2.4 for rough Mo(100), 0.8 to 0.9 for flat Cu(111), 1.2 to 1.3 for flat Rh(111), and 1.6 to 1.9 for flat Mo(100). On flat Cu(100) they gave a rise of 2 to 4%, where this model gives under 0.5%."], "members": [{"member": "CoAl(110)"}, {"member": "CoSi2(111), ending in Si that lies 0.77 Å above the next layer, of Co", "note": "It has one in each 147 Å².", "r²SCAN": 9.16, "PBEsol": 8.44, "LAK": 9.75}]}]}